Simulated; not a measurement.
{"formula": "In2Te3", "space_group": "Imm2", "property": "the electronic and static permittivities, Born charges and optical vibrations at Γ", "method": {"name": "the dielectric response, starting from the crystal as relaxed in r²SCAN+D4", "program": "our DFT code", "run_in": "r²SCAN+D4", "as_run": ["Our DFT code calculated the response to a field by perturbation theory in r²SCAN, and the vibrations at Γ from displacements in r²SCAN+D4, for the relaxed crystal."], "by_quantity": ["birefringence: r²SCAN, of the electrons alone, at long wavelengths; in size", "electronic permittivity: r²SCAN", "refractive index: r²SCAN, of the electrons alone, at long wavelengths"], "in_general": "Perturbation theory gives the electronic permittivity and, except in most magnets, the Born charges. Where it can't take the ground state's functional, another stands in. Harmonic vibrations give the ions' part. Against measurements, r²SCAN's electronic permittivity was typically 5% off (HSE06's 2%), at worst 31% high or 66% low, and the top frequency 3%. Across 120 crystals, r²SCAN's static permittivity was typically 4% off below 20, and 21% above. Our DFT code gives the electrons' response and force constants. A repeat uses VASP. Our own scripts take slopes where runs give only forces or Berry phases, impose symmetry and sum rules, find the modes, and apply Gonze and Lee's formulas.", "caveats": ["In our tests r²SCAN's ε∞ was 7% above measurement in GaAs, but 29% in Cu₂O, whose band edge has d states.", "The real crystal is zinc blende with a third of its In sites empty, at random or in a large superstructure. This is a small ordered model of it, in Imm2."]}, "notes": ["Our DFT code calculated the response to a field by perturbation theory in r²SCAN, and the vibrations at Γ from displacements in r²SCAN+D4, for the relaxed crystal."], "caution": "Some of these results are doubtful; see the notes after them.", "structure": {"cell": {"a": 4.392, "b": 13.231, "c": 6.283}, "sites": [["In", "4d", 0, 0.16, 0], ["Te", "2a", 0, 0, 0.2753], ["Te", "4d", 0, 0.3489, 0.2107]], "relaxed_in": "r²SCAN+D4", "starting_structure": "a calculated one from the Materials Project"}, "values": {"electronic_permittivity": "8.99 (in r²SCAN)", "static_permittivity": 12.6, "refractive_index": "2.998 (in r²SCAN)", "birefringence": "0.001 (in r²SCAN)", "lowest_optical_vibration_at_Γ_in_cm⁻¹": 27, "highest_vibration_at_Γ_without_the_longitudinal_shift_in_cm⁻¹": 186, "highest_vibration_at_Γ_with_the_longitudinal_shift_in_cm⁻¹": 197}, "notes_on_the_results": {"notes": ["Electronic permittivity ε∞, with the ions held: 8.98 along a, 8.99 along b and 8.99 along c, with a mean of 8.99. Well below the gap and above the vibrations, the mean gives a refractive index of 2.998, and the birefringence is 0.001. In r²SCAN, whose gaps are usually too narrow, the least direct gap is only 0.64 eV, so the index and the figures that follow from it may be too large. In our tests r²SCAN's ε∞ was 7% above measurement in GaAs, but 29% in Cu₂O, whose band edge has d states.", "Born charges in e, as means over directions: In +2.78, Te1 −1.66 (principal values −2.59, −1.71 and −0.66), Te2 −1.96 (principal values −2.55, −2.50 and −0.82). For a shift and a field along c they are +2.64, −1.71 and −1.78.", "Static permittivity, with the ions free and the cell held: 15.0 along a, 11.3 along b and 11.4 along c, with a mean of 12.6. Of the 3.60 that the ions add to the mean, 1.15 comes from the vibration at 138 cm⁻¹ (kinetic energy 51% In and 49% Te), 0.86 from that at 27 cm⁻¹ (89% Te and 11% In) and 0.58 from that at 161 cm⁻¹ (52% Te and 48% In). The polar vibrations' mean frequency, weighted by what each adds and taken over inverse squares, is 52 cm⁻¹.", "Optical vibrations at Γ, without the longitudinal shift, in cm⁻¹: 27*, 47, 64*, 73*, 99*, 131*, 138*, 140, 160*, 161*, 182*, 186*. Those marked * are infrared-active. The lowest one's kinetic energy is 89% Te and 11% In, and the highest one's 61% In and 39% Te. With the field that a long polar wave brings, the highest frequency in any direction is 197 cm⁻¹, and that vibration's kinetic energy is 56% In and 44% Te."], "on_the_method": {"caveats": ["In r²SCAN, whose gaps are usually too narrow, the least direct gap is only 0.64 eV, so the index and the figures that follow from it may be too large."]}}, "run_times": {"this_calculation": ["Our DFT code, r²SCAN+D4 finite-difference Γ-point phonons with their ground state (5 atoms, 192 k-points): 50 s on 16 vCPUs (Intel Xeon).", "Our DFT code, r²SCAN DFPT permittivity and Born charges with their ground state (5 atoms, 192 k-points, 2,288-point k-mesh for the field's response in a reduced basis): 14 min on 16 vCPUs (Intel Xeon).", "Together these used 4.0 vCPU-hours."]}}